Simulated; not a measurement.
{"formula": "GeO2", "space_group": "P3_121", "property": "a dopant's or impurity's charge states, levels and formation energy", "of": {"defect": "Ir on Ge's site"}, "series": ["Guests on Ge's site in GeO2 (P3_121)", "Ir on Ge's site in different crystals"], "results": {"r²SCAN": {"method": {"name": "r²SCAN supercell at one k-point, searched from several starting structures in PBEsol, corrected for its size, and set against HSE06's band edges", "program": "VASP 6.6.1 for the supercells and the alignment of the band edges, and our DFT code for the host's permittivities, gap in HSE06 and competing phases, with our own scripts for the search, the relaxations and the size correction", "known_error": "As it's run here, against 33 measured levels of 4d and 5d metals on a site (21 in Si or Ge), this method was 0.18 eV off on average, or 14% of the gap (35% at worst), and mostly too high, where guessing mid-gap is 26% off. Any that it didn't find in the gap (5) count as at its edge. That passed our mark. The tests of the method as it's run here weren't blind: the calculation, and our rules for which values count, were refined after results on those cases had been seen, though nothing was fitted to them. Formation energies were checked only for 8 interstitial 3d metals in Si, and were 0.43 eV (16%) from measured ones on average, and mostly too low.", "formation_energies": "They are VASP's, and aren't shifted to our DFT code's, since no repeat in that code gave one. Only one of the host's elements is set by our DFT code's formation energy of the host. VASP's PAW files here are lighter, and on 247 binary compounds such files' formation energies differed from our DFT code's by 2% on average, but by up to 0.6 eV an ion in oxides."}, "values": {"stable_charges": null, "transition_levels": null, "formation_energy_with_fermi_level_at_valence_band_top_eV": null, "formation_energy_with_fermi_level_in_mid_gap_eV": null}}, "HSE06": {"method": {"name": "HSE06 supercell at one k-point, with the atoms relaxed from where r²SCAN left them after a search in PBEsol, and also from where the other hybrid did, and corrected for its size", "program": "Our DFT code, after the semilocal runs in VASP 6.6.1, with our own scripts for the search, the relaxations and the size correction", "known_error": "As it's run here, against 33 measured levels of 4d and 5d metals on a site (21 in Si or Ge), this method was 0.12 eV off on average, or 10% of the gap (32% at worst), and mostly too high, where guessing mid-gap is 26% off. Any that it didn't find in the gap (6) count as at its edge. That passed our mark. The tests of the method as it's run here weren't blind: the calculation, and our rules for which values count, were refined after results on those cases had been seen, though nothing was fitted to them."}, "values": {"stable_charges": null, "transition_levels": null}}, "DD-RSH-CAM": {"method": {"name": "DD-RSH-CAM supercell at one k-point, with the atoms relaxed from where r²SCAN left them after a search in PBEsol, and corrected for its size", "program": "Our DFT code, after the semilocal runs in VASP 6.6.1, with our own scripts for the search, the relaxations and the size correction", "known_error": "As it's run here, against 31 measured levels of 4d and 5d metals on a site (21 in Si or Ge), this method was 0.17 eV off on average, or 13% of the gap (32% at worst), and mostly too high, where guessing mid-gap is 25% off. Any that it didn't find in the gap (6) count as at its edge. That passed our mark. It gave no value for 2 more. The tests of the method as it's run here weren't blind: the calculation, and our rules for which values count, were refined after results on those cases had been seen, though nothing was fitted to them."}, "values": {"stable_charges": null, "transition_levels": null}}}, "explaining_quantities": {"about": "These are for the first supercell, and the charges that came out stable, except those whose energy is only an estimate. Each functional relaxes from the last one's structure, and stops once it's predicted to gain under 8 meV more (16 in r²SCAN, after its first step), so distances may be a few hundredths of an Å off its own minimum, or still the last one's. One k-point can split bonds that should be equal, by as much as 6% for a soft centre in a narrow gap, and so a splitting of that size doesn't show a real distortion. A guest's move off its site may be false too. Orbitals are Kohn–Sham ones at the supercell's one k-point, which misses the band edges, and count from that functional's own valence-band top with no correction for the cell's charge, so they aren't transition levels. The nearest atoms needn't all be bonded.", "host_band_edges_on_r²SCAN's_structure_with_the_mean_potentials_aligned": {"r²SCAN": {"valence_band_top_eV": 0.0, "conduction_band_bottom_eV": 4.24}, "HSE06": {"valence_band_top_eV": -0.88, "conduction_band_bottom_eV": 4.61}}, "r²SCAN": {"moments_and_shares": "within VASP's atomic spheres", "nearest_atoms_of_the_replaced_atom_Å": {"O": [1.76, 1.76, 1.77, 1.77]}, "by_charge": {"+3": {"is_settled": false, "nearest_atoms_Å": {"O": [1.7, 1.8, 1.85, 1.86]}, "guest_off_its_site_Å": 0.49, "largest_move_of_a_host_atom_Å": 1.32, "the_cell's_moment_μB": 0, "highest_filled_orbital": {"eV": 0.19, "percent_on_the_guest": 0}, "lowest_empty_orbital": {"eV": 0.71, "percent_on_the_guest": 45}}, "+2": {"is_settled": false, "nearest_atoms_Å": {"O": [1.71, 1.84, 1.87, 1.89]}, "guest_off_its_site_Å": 0.35, "largest_move_of_a_host_atom_Å": 1.23, "the_cell's_moment_μB": 1, "moment_on_the_guest_μB": 0.45, "highest_filled_orbital": {"eV": 0.75, "percent_on_the_guest": 44}, "lowest_empty_orbital": {"eV": 1.86, "percent_on_the_guest": 54}}, "+1": {"is_settled": false, "nearest_atoms_Å": {"O": [1.81, 1.86, 1.86, 1.92]}, "guest_off_its_site_Å": 0.32, "largest_move_of_a_host_atom_Å": 0.46, "the_cell's_moment_μB": 0, "highest_filled_orbital": {"eV": 0.97, "percent_on_the_guest": 51}, "lowest_empty_orbital": {"eV": 2.61, "percent_on_the_guest": 59}}, "0": {"is_settled": false, "nearest_atoms_Å": {"O": [1.89, 1.89, 1.94, 1.95]}, "guest_off_its_site_Å": 0.24, "largest_move_of_a_host_atom_Å": 0.56, "the_cell's_moment_μB": 1, "moment_on_the_guest_μB": 0.65, "highest_filled_orbital": {"eV": 2.22, "percent_on_the_guest": 58}, "lowest_empty_orbital": {"eV": 3.42, "percent_on_the_guest": 61}}, "-1": {"is_settled": false, "nearest_atoms_Å": {"O": [1.98, 1.98, 1.99, 1.99]}, "guest_off_its_site_Å": 0.14, "largest_move_of_a_host_atom_Å": 0.76, "the_cell's_moment_μB": 2, "moment_on_the_guest_μB": 1.39, "highest_filled_orbital": {"eV": 3.13, "percent_on_the_guest": 72}, "lowest_empty_orbital": {"eV": 4.38, "percent_on_the_guest": 74}}, "-2": {"is_settled": false, "nearest_atoms_Å": {"O": [1.88, 1.96, 2.01, 2.07]}, "guest_off_its_site_Å": 0.6, "the_cell's_moment_μB": 1, "moment_on_the_guest_μB": 0.64, "highest_filled_orbital": {"eV": 2.57, "percent_on_the_guest": 60}, "lowest_empty_orbital": {"eV": 3.36, "percent_on_the_guest": 67}}, "-3": {"is_settled": false, "nearest_atoms_Å": {"O": [1.9, 2.05, 2.05, 2.09], "Ge": [2.35]}, "guest_off_its_site_Å": 0.68, "largest_move_of_a_host_atom_Å": 1.63, "the_cell's_moment_μB": 0, "highest_filled_orbital": {"eV": 3.19, "percent_on_the_guest": 72}, "lowest_empty_orbital": {"eV": 4.7, "percent_on_the_guest": 22}}}}, "HSE06": {"moments_and_shares": "Hirshfeld's and Voronoi's, in our DFT code", "nearest_atoms_of_the_replaced_atom_Å": {"O": [1.74, 1.74, 1.74, 1.74]}, "by_charge": {"+2": {"is_settled": false, "nearest_atoms_Å": {"O": [1.67, 1.81, 1.84, 1.86]}, "guest_off_its_site_Å": 0.3, "largest_move_of_a_host_atom_Å": 1.26, "the_cell's_moment_μB": 1, "moment_on_the_guest_μB": 0.48, "highest_filled_orbital": {"eV": 0.79, "percent_on_the_guest": 36}, "lowest_empty_orbital": {"eV": 3.2, "percent_on_the_guest": 46}}, "+1": {"is_settled": false, "nearest_atoms_Å": {"O": [1.77, 1.82, 1.82, 1.89]}, "guest_off_its_site_Å": 0.3, "largest_move_of_a_host_atom_Å": 0.43, "the_cell's_moment_μB": 0, "highest_filled_orbital": {"eV": 1.06, "percent_on_the_guest": 41}, "lowest_empty_orbital": {"eV": 4.19, "percent_on_the_guest": 51}}, "0": {"is_settled": false, "nearest_atoms_Å": {"O": [1.85, 1.86, 1.91, 1.91]}, "guest_off_its_site_Å": 0.22, "largest_move_of_a_host_atom_Å": 0.54, "the_cell's_moment_μB": 1, "moment_on_the_guest_μB": 0.67, "highest_filled_orbital": {"eV": 2.44, "percent_on_the_guest": 49}, "lowest_empty_orbital": {"eV": 5.05, "percent_on_the_guest": 52}}, "-1": {"is_settled": false, "nearest_atoms_Å": {"O": [1.95, 1.95, 1.96, 1.96]}, "guest_off_its_site_Å": 0.12, "largest_move_of_a_host_atom_Å": 0.75, "the_cell's_moment_μB": 2, "moment_on_the_guest_μB": 1.43, "highest_filled_orbital": {"eV": 3.4, "percent_on_the_guest": 59}, "lowest_empty_orbital": {"eV": 6.07, "percent_on_the_guest": 61}}, "-3": {"is_settled": false, "nearest_atoms_Å": {"O": [1.87, 2.03, 2.04, 2.06]}, "guest_off_its_site_Å": 0.68, "largest_move_of_a_host_atom_Å": 1.67, "the_cell's_moment_μB": 0, "highest_filled_orbital": {"eV": 3.49, "percent_on_the_guest": 62}, "lowest_empty_orbital": {"eV": 6.28, "percent_on_the_guest": 8}}}}, "DD-RSH-CAM": {"moments_and_shares": "Hirshfeld's and Voronoi's, in our DFT code", "nearest_atoms_of_the_replaced_atom_Å": {"O": [1.71, 1.71, 1.72, 1.72]}, "by_charge": {"+3": {"is_settled": false, "nearest_atoms_Å": {"O": [1.62, 1.71, 1.78, 1.78]}, "guest_off_its_site_Å": 0.2, "largest_move_of_a_host_atom_Å": 1.39, "the_cell's_moment_μB": 0, "highest_filled_orbital": {"eV": 0.14, "percent_on_the_guest": 0}, "lowest_empty_orbital": {"eV": 4.03, "percent_on_the_guest": 41}}, "+2": {"is_settled": false, "nearest_atoms_Å": {"O": [1.66, 1.78, 1.8, 1.85]}, "guest_off_its_site_Å": 0.28, "largest_move_of_a_host_atom_Å": 1.33, "the_cell's_moment_μB": 1, "moment_on_the_guest_μB": 0.42, "highest_filled_orbital": {"eV": 0.77, "percent_on_the_guest": 36}, "lowest_empty_orbital": {"eV": 5.86, "percent_on_the_guest": 45}}, "+1": {"is_settled": false, "nearest_atoms_Å": {"O": [1.76, 1.8, 1.81, 1.87]}, "guest_off_its_site_Å": 0.29, "largest_move_of_a_host_atom_Å": 0.37, "the_cell's_moment_μB": 0, "highest_filled_orbital": {"eV": 1.01, "percent_on_the_guest": 38}, "lowest_empty_orbital": {"eV": 6.68, "percent_on_the_guest": 52}}, "0": {"is_settled": false, "nearest_atoms_Å": {"O": [1.87, 1.87, 1.88, 1.89]}, "guest_off_its_site_Å": 0.08, "largest_move_of_a_host_atom_Å": 0.76, "the_cell's_moment_μB": 3, "moment_on_the_guest_μB": 1.99, "highest_filled_orbital": {"eV": 1.77, "percent_on_the_guest": 41}, "lowest_empty_orbital": {"eV": 7.19, "percent_on_the_guest": 59}}, "-1": {"is_settled": false, "nearest_atoms_Å": {"O": [1.95, 1.95, 1.95, 1.95]}, "guest_off_its_site_Å": 0.1, "largest_move_of_a_host_atom_Å": 0.72, "the_cell's_moment_μB": 2, "moment_on_the_guest_μB": 1.51, "highest_filled_orbital": {"eV": 3.61, "percent_on_the_guest": 57}, "lowest_empty_orbital": {"eV": 9.01, "percent_on_the_guest": 22}}, "-3": {"is_settled": false, "nearest_atoms_Å": {"O": [1.88, 2.01, 2.03, 2.05]}, "guest_off_its_site_Å": 0.68, "largest_move_of_a_host_atom_Å": 1.76, "the_cell's_moment_μB": 0, "highest_filled_orbital": {"eV": 3.85, "percent_on_the_guest": 59}, "lowest_empty_orbital": {"eV": 9.12, "percent_on_the_guest": 6}}}}}, "structure": {"host": {"relaxed_in": "r²SCAN", "relaxed_by": "our DFT code", "cell": {"a": 4.988, "c": 5.674}, "sites": [["Ge", "3a", 0.4511, 0, "1/3"], ["O", "6c", 0.093, 0.6968, 0.4232]], "starting_structure": "a measured one from the Crystallography Open Database"}, "defect_in_r²SCAN": {"supercell_vectors_Å": [[-4.988, -8.639, 0.0], [-9.975, 0.0, 0.0], [0.0, 0.0, -11.349]], "the_16_nearest_atoms_from_the_guest_by_charge_Å": {"+3, not settled": [["O", -1.2, -0.9, 0.79], ["O", 1.3, -0.11, -1.24], ["O", -0.64, 1.72, -0.21], ["O", 1.05, 0.58, 1.42], ["O", -1.32, -1.22, -1.91], ["O", 1.59, -2.59, -0.25], ["Ge", 2.04, -1.78, -1.75], ["Ge", -0.73, 2.82, -1.73], ["Ge", 1.51, 2.29, 2.03], ["O", 1.42, 3.35, 0.63], ["Ge", -3.09, -1.49, -1.55], ["O", -1.77, 2.07, 2.69], ["O", 0.94, 3.04, -2.19], ["O", 0.74, -2.48, 2.9], ["O", -3.74, 0.06, -1.07], ["O", -1.6, 1.99, -2.99]], "+2, not settled": [["O", -1.3, -1.02, 0.44], ["O", 1.1, 0.6, 1.34], ["O", 0.92, -0.08, -1.62], ["O", -0.66, 1.72, -0.44], ["O", 1.53, -2.63, -0.59], ["Ge", 1.76, -1.67, -2.05], ["O", -1.58, -1.42, -2.39], ["Ge", 1.59, 2.31, 1.79], ["Ge", -0.7, 2.69, -1.99], ["O", -1.72, 2.0, 2.36], ["O", 1.44, 3.27, 0.34], ["O", 0.69, -2.46, 2.52], ["O", -1.81, -1.47, 3.27], ["O", 0.92, 3.03, -2.56], ["Ge", -0.99, -2.9, 2.69], ["O", 3.94, -1.03, 0.35]], "+1, not settled": [["O", 1.09, 0.57, 1.33], ["O", 0.76, -0.23, -1.68], ["O", -1.5, -0.88, 0.66], ["O", -1.29, 1.23, -0.72], ["Ge", -1.18, -2.24, 1.85], ["O", 1.28, -2.81, -0.67], ["Ge", 1.5, -1.84, -2.13], ["O", 0.55, -2.3, 2.16], ["Ge", 1.52, 2.28, 1.83], ["Ge", -1.01, 2.46, -2.0], ["O", 1.2, 3.19, 0.37], ["O", -1.84, -1.56, -2.45], ["O", -1.84, 1.91, 2.23], ["O", 0.66, 2.72, -2.46], ["O", 3.72, -1.13, 0.35], ["O", 3.72, 1.52, -0.63]], "0, not settled": [["O", 0.88, 0.29, 1.65], ["O", 0.85, -0.24, -1.67], ["O", -1.44, 1.01, -0.82], ["O", -1.46, -0.94, 0.88], ["Ge", 1.48, -1.89, -2.0], ["Ge", 1.47, 1.95, 1.98], ["O", 1.26, -2.88, -0.55], ["Ge", -1.14, -2.3, 1.97], ["O", 1.24, 2.95, 0.54], ["Ge", -1.12, 2.35, -1.95], ["O", -1.86, -1.77, -2.29], ["O", -1.87, 1.82, 2.31], ["O", 0.55, -2.59, 2.38], ["O", 0.57, 2.64, -2.38], ["O", 3.72, -1.28, 0.49], ["O", 3.72, 1.34, -0.51]], "-1, not settled": [["O", -1.49, 0.87, -0.97], ["O", -1.5, -0.84, 0.99], ["O", 1.29, -0.05, -1.52], ["O", 1.3, 0.07, 1.51], ["Ge", 1.62, -1.74, -1.9], ["Ge", 1.61, 1.76, 1.88], ["Ge", -1.08, -2.24, 1.95], ["Ge", -1.08, 2.26, -1.95], ["O", 1.37, -2.89, -0.55], ["O", 1.36, 2.91, 0.54], ["O", -1.78, -1.8, -2.27], ["O", -1.79, 1.82, 2.27], ["O", 0.6, -2.62, 2.37], ["O", 0.61, 2.64, -2.37], ["O", 3.87, -1.33, 0.47], ["O", 3.86, 1.35, -0.49]], "-2, not settled": [["O", 0.39, -0.95, 1.58], ["O", 0.99, -0.26, -1.67], ["O", -1.29, 1.14, -1.03], ["O", -1.24, -1.65, -0.23], ["Ge", 1.26, 1.78, 1.0], ["Ge", -0.91, -2.48, 1.33], ["O", -1.96, 1.58, 1.89], ["Ge", 1.34, -1.88, -2.3], ["O", 1.13, 3.18, -0.12], ["O", 1.23, -3.03, -0.95], ["Ge", -1.06, 2.28, -2.33], ["O", 0.59, 2.47, 2.59], ["O", 2.95, 1.61, 1.67], ["O", -1.87, -1.79, 2.72], ["O", 3.69, -1.35, -0.08], ["O", -1.97, -1.61, -3.01]], "-3, not settled": [["O", 0.26, -0.94, 1.63], ["O", 0.73, -0.17, -1.91], ["O", -1.3, 1.24, -0.99], ["O", -1.21, -1.68, -0.3], ["Ge", 1.22, 1.78, 0.93], ["Ge", -0.92, -2.48, 1.26], ["O", -2.01, 1.68, 1.84], ["Ge", 1.25, -1.77, -2.37], ["O", 1.12, 3.18, -0.2], ["O", 1.24, -2.97, -1.06], ["Ge", -1.07, 2.24, -2.37], ["O", 0.58, 2.54, 2.52], ["O", 2.93, 1.65, 1.61], ["O", -1.93, -1.83, 2.66], ["Ge", 1.23, -1.93, 3.03], ["O", 3.68, -1.31, -0.17]]}}}, "notes": {"on all the methods": ["Charges from +3 to −3 were calculated, in a supercell of 72 atoms whose images lie 10.0 Å apart. There, at one mean-value k-point, away from Γ, VASP relaxed 38 defect structures with PBEsol, and then, with r²SCAN, the best at each charge that the defect held. A relaxation stops, often at its first step in the second functional, once it is predicted to gain under 4 meV more in the first or 8 meV in the second (16 after its first step), and that gain is counted. One that runs out of steps may have up to 50 meV left. The size correction (after Kumagai and Oba) uses a static permittivity of 5.9 to 6.0 by axis.", "Only the nearest neighbours are listed, so longer bonds may be left out.", "Every value leaves out spin–orbit coupling, which in r²SCAN hardly changes the host's gap. It is strong in the 5d shell of Ir, so any level or spin that involves that shell is less sure.", "The host was relaxed with its symmetry kept. On a coarser k-mesh that both codes took, VASP's gap with the supercell's PAW files differs from our DFT code's in HSE06 by −0.032 eV (−0.6%), and in DD-RSH-CAM by −0.039 eV (−0.5%).", "DD-RSH-CAM's share of exact exchange comes from the electronic permittivity in r²SCAN, and wasn't made self-consistent. Fitted to the screening in the random-phase approximation on r²SCAN's bands, its inverse range is 1.37 Å⁻¹.", "The search can miss a lower structure. In the quickest 59 settled defects of a random sample, twelve further random starting structures at each charge that they held lowered the least energy at some Fermi level by over 0.1 eV in 8, in r²SCAN's first supercell, and by up to 1.3 eV (26% of that gap). This record's search had no such random structures.", "To scale any error here, 0.1 eV is 1.8% of this crystal's gap in HSE06. The tests and other runs of ours that the methods' notes cite mostly used earlier builds of the programs."], "on r²SCAN": ["The band edges are HSE06's, by our DFT code, 5.5 eV apart, with the top placed by VASP. Aligned by the mean electrostatic potential, HSE06's valence-band top lies 0.88 eV below r²SCAN's, and its conduction-band bottom 0.37 eV above r²SCAN's, whose gap is 4.24 eV with the supercell's settings. Unless it is said below, a deep level stays put while those edges move, so its depth changes by that edge's shift.", "The defect's levels aren't settled, since at a charge of +3 a run didn't finish or didn't settle.", "The study goes on without counting those runs of the defect, so none of the numbers below is settled.", "At a charge of −1, with two unpaired electrons and 74% of the atoms' spin on one Ir, it has 4 O at 1.98 Å, where Ge had 4 O at 1.75 Å, and 2 O atoms have moved 0.7 to 0.8 Å off their sites. At a charge of −2, with one unpaired electron and 68% of the atoms' spin on one Ir, it has 4 O at 1.88 to 2.07 Å, where Ge had 4 O at 1.75 Å, and lies 0.6 Å off the site, and one O atom has moved 1.5 Å off its site. At a charge of 0, with one unpaired electron and 70% of the atoms' spin on one Ir, it has 4 O at 1.89 to 1.95 Å, where Ge had 4 O at 1.75 Å. At a charge of +1, it has 4 O at 1.81 to 1.92 Å, where Ge had 4 O at 1.75 Å, and lies 0.3 Å off the site. At a charge of −3, it has 4 O at 1.90 to 2.09 Å, where Ge had 4 O at 1.75 Å, and lies 0.7 Å off the site, and one O atom has moved 1.6 Å off its site.", "Where the energy is below zero, the defect would form until it had moved the Fermi level.", "Its luminescence isn't settled, since its levels aren't, so these numbers are only for information. The atoms then move, by 4.7 amu^½ Å in mass-weighted distance, and give 1.05 eV to phonons, so the emission peaks at 1.93 eV. Of that relaxation, 0.31 eV is the correction for the cell's size, mostly for the ions' polarisation beyond it. The motion and its forces are only those within the cell. By the forces that set off that motion, the phonons' mean energy is 67 meV, and so the Huang–Rhys factor is 16. That makes the band 0.62 eV wide at half its height in the cold, and 0.67 eV at 300 K. The two states' parabolas cross 0.89 eV up, which is the classical barrier to capture without light. Any error in HSE06's gap passes into these energies.", "At a charge of +3 at least one starting structure didn't settle, or moved atoms too far out for this cell, and is left out. Where Ir has a partly filled d or f shell, its levels are less sure, since r²SCAN misplaces such a shell. The spin isn't settled, since with three unpaired electrons the charge of 0 lies only about 0.02 eV higher than with one. That near the conduction-band bottom, and at so high a charge, (−2/−3) may not lie in the gap at all, given the error of the correction for the cell's size.", "The chemical potentials rest on energies at 0 K in r²SCAN, by our DFT code, of the elements, the host and any competing phases, each relaxed within its symmetry and searched for lower magnetic states in small cells. Those phases were picked from lists of known and predicted crystals by earlier calculations and learned potentials' estimates, so one may have been missed. Unmeasured cells that seem to be only the host with a little of the guest weren't counted.", "The formation energy depends only on the difference between the two chemical potentials, and other pairs may give the same."], "on HSE06": ["The defect's levels aren't settled, since at a charge of +3 a run didn't finish or didn't settle. The study goes on without counting those runs of the defect, so none of the numbers below is settled.", "Our DFT code then relaxed the perfect cell and eleven of the defect's structures in HSE06, on the same lattice. The perfect cell's atoms moved by up to 0.06 Å, which gained 0.86 eV, and the defect's structures were given the same moves beforehand. The valence-band top and the gap of 5.58 eV are HSE06's by our DFT code for the crystal's own cell, whose atoms were relaxed likewise, but on a k-mesh and with its symmetry kept. That widened the gap by 0.10 eV.", "At each structure's end our DFT code searched for a lower electronic state, with the net spin free. The atoms were held in that search, so it can miss a state that is lower only once they have moved. For the states that count it found none more than 0.03 eV lower.", "At a charge of 0 the defect was also relaxed from the structure and spin that it has in DD-RSH-CAM, which gave no clearly lower state that it holds tightly.", "It takes more than one electron at once, but there the charge −2 lies 0.05 eV higher, so near that a negative U isn't shown.", "At a charge of −1, with two unpaired electrons and 71% of the atoms' spin on one Ir, it has 4 O at 1.95 Å, where Ge had 4 O at 1.72 Å, and 2 O atoms have moved 0.7 Å off their sites. At a charge of 0, with one unpaired electron and 67% of the atoms' spin on one Ir, it has 4 O at 1.85 to 1.91 Å, where Ge had 4 O at 1.72 Å. At a charge of +1, it has 4 O at 1.77 to 1.89 Å, where Ge had 4 O at 1.72 Å, and lies 0.3 Å off the site. At a charge of −3, it has 4 O at 1.87 to 2.06 Å, where Ge had 4 O at 1.72 Å, and lies 0.7 Å off the site, and one O atom has moved 1.7 Å off its site. At a charge of +2, with one unpaired electron and 72% of the atoms' spin on one Ir and one O, it has 4 O at 1.67 to 1.86 Å, where Ge had 4 O at 1.72 Å, and lies 0.3 Å off the site, and one Ge atom has moved 1.3 Å away from the defect's site.", "The defect's own relaxation in HSE06 gained 0.28 eV at +3, 0.11 eV at +2, 0.03 eV at +1, 0.02 eV at 0, 0.03 eV at −1, 0.08 eV at −2 and 0.07 eV at −3.", "Its luminescence isn't settled, since its levels aren't, so these numbers are only for information. The atoms then move, by 4.6 amu^½ Å in mass-weighted distance, and give 1.09 eV to phonons, so the emission peaks at 1.78 eV. Of that relaxation, 0.33 eV is the correction for the cell's size, mostly for the ions' polarisation beyond it. The motion and its forces are only those within the cell. By the forces that set off that motion, the phonons' mean energy is 72 meV, and so the Huang–Rhys factor is 15. That makes the band 0.66 eV wide at half its height in the cold, and 0.70 eV at 300 K. The two states' parabolas cross 0.72 eV up, which is the classical barrier to capture without light. Any error in HSE06's gap passes into these energies.", "At a charge of +3 at least one starting structure didn't settle, or moved atoms too far out for this cell, and is left out. Where Ir has a partly filled d or f shell, its levels are less sure, since its starting structures and spins come from semilocal functionals, and a hybrid too can misplace such a shell. That near the conduction-band bottom, and at so high a charge, (−1/−3) may not lie in the gap at all, given the error of the correction for the cell's size."], "on DD-RSH-CAM": ["The defect's levels aren't settled, since at a charge of +3 a run didn't finish or didn't settle. The study goes on without counting those runs of the defect, so none of the numbers below is settled.", "Our DFT code then relaxed the perfect cell and ten of the defect's structures in DD-RSH-CAM, on the same lattice. The perfect cell's atoms moved by up to 0.12 Å, which gained 3.44 eV, and the defect's structures were given the same moves beforehand. The valence-band top and the gap of 8.38 eV are DD-RSH-CAM's by our DFT code for the crystal's own cell, whose atoms were relaxed likewise, but on a k-mesh and with its symmetry kept. That widened the gap by 0.43 eV. DD-RSH-CAM's share of exact exchange falls from 100% at short range to 34% at long range, which is the inverse of the crystal's electronic permittivity, and is half way between at 0.3 Å.", "At each structure's end our DFT code searched for a lower electronic state, with the net spin free. The atoms were held in that search, so it can miss a state that is lower only once they have moved. For the states that count it found none more than 0.03 eV lower.", "It takes more than one electron at once (negative U), and there the charge −2 lies 0.42 eV higher.", "That puts (+3/+2) 5.17 eV, (+2/+1) 3.87 eV, (+1/0) 2.50 eV, (0/−1) 1.24 eV, (−1/−2) 0.43 eV and (−2/−3) 0.15 eV below HSE06's conduction-band bottom.", "At a charge of −1, with two unpaired electrons and 75% of the atoms' spin on one Ir, it has 4 O at 1.95 Å, where Ge had 4 O at 1.70 Å, and 2 O atoms have moved 0.7 Å off their sites. At a charge of 0, with three unpaired electrons and 66% of the atoms' spin on one Ir, it has 4 O at 1.88 Å, where Ge had 4 O at 1.70 Å, and 2 O atoms have moved 0.7 to 0.8 Å off their sites. At a charge of +1, it has 4 O at 1.76 to 1.87 Å, where Ge had 4 O at 1.70 Å, and lies 0.3 Å off the site. At a charge of −3, it has 4 O at 1.88 to 2.05 Å, where Ge had 4 O at 1.70 Å, and lies 0.7 Å off the site, and one O atom has moved 1.8 Å off its site. At a charge of +2, with one unpaired electron and 89% of the atoms' spin on one O and one Ir, it has 4 O at 1.66 to 1.85 Å, where Ge had 4 O at 1.70 Å, and lies 0.3 Å off the site, and one Ge atom has moved 1.3 Å away from the defect's site.", "The defect's own relaxation in DD-RSH-CAM gained 0.68 eV at +3, 0.38 eV at +2, 0.09 eV at +1, 0.09 eV at 0, 0.11 eV at −1, 0.32 eV at −2 and 0.39 eV at −3.", "At a charge of +2 the defect can capture an electron from the conduction-band bottom, which frees 5.64 eV. Its luminescence isn't settled, since its levels aren't, so these numbers are only for information. The atoms then move, by 12.4 amu^½ Å in mass-weighted distance, and give 1.64 eV to phonons, so the emission peaks at 3.99 eV. Of that relaxation, 0.10 eV is the correction for the cell's size, mostly for the ions' polarisation beyond it. The motion and its forces are only those within the cell. By the forces that set off that motion, the phonons' mean energy is 57 meV, and so the Huang–Rhys factor is 29. That makes the band 0.72 eV wide at half its height in the cold, and 0.81 eV at 300 K. The two states' parabolas cross 2.4 eV up, which is the classical barrier to capture without light. Any error in DD-RSH-CAM's gap passes into these energies.", "At a charge of +3 at least one starting structure didn't settle, or moved atoms too far out for this cell, and is left out. Where Ir has a partly filled d or f shell, its levels are less sure, since its starting structures and spins come from semilocal functionals, and a hybrid too can misplace such a shell.", "No charge more positive than +3 was calculated, though it may reach one, so a level may be missing, and the formation energy too high."]}, "run_times": ["HSE06 single point, with a search for lower states, in our DFT code, 2 runs (72 atoms): 205 to 229 s each on 8 vCPUs (AMD EPYC).", "HSE06 relaxation, with a search for lower states, in our DFT code, 13 runs (72 atoms): 194 to 1,975 s each on 8 vCPUs (AMD EPYC, Intel Xeon).", "HSE06 band edges of the host in our DFT code (9 atoms): 13 s on 16 vCPUs (AMD EPYC).", "HSE06 relaxation of the host's own cell in our DFT code (9 atoms): 27 s on 8 vCPUs (AMD EPYC).", "HSE06 band edges of the host in our DFT code (9 atoms): 71 s on 8 vCPUs (Intel Xeon).", "DD-RSH-CAM single point, with a search for lower states, in our DFT code, 2 runs (72 atoms): 363 to 946 s each on 8 vCPUs (AMD EPYC, Intel Xeon).", "DD-RSH-CAM relaxation, with a search for lower states, in our DFT code, 12 runs (72 atoms): 320 to 7,778 s each on 8 vCPUs (AMD EPYC, Intel Xeon).", "DD-RSH-CAM band edges of the host in our DFT code (9 atoms): 24 s on 16 vCPUs (AMD EPYC).", "DD-RSH-CAM relaxation of the host's own cell in our DFT code (9 atoms): 123 s on 8 vCPUs (Intel Xeon).", "DD-RSH-CAM band edges of the host in our DFT code (9 atoms): 52 s on 8 vCPUs (Intel Xeon)."]}